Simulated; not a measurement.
{"formula": "La3Cu2Sn2", "space_group": "Immm", "property": "surface energy and work function", "of": {"face": "(0 1 1)", "terminations": ["half a plane of La, with Cu at 0.52 Å beneath it as cut", "half a plane of La, with Sn at 0.80 Å beneath it as cut"]}, "method": {"name": "r²SCAN on a slab", "program": "dft", "known_error": "In our r²SCAN tests on four faces of Fe and Ni, work functions were 0.25 to 1.0 eV too low, and Fe's mean surface energy matched measurement; other magnets' are untested."}, "notes": ["The slab was started in the crystal's magnetic order, and no other was tried at the face.", "The surface stress is rough: in our test on one face of a metal, it went from 0.8 to 1.9 N/m with the mesh and the thickness.", "The cut leaves half of one plane on each side, and a face that ends in a whole plane can have very different values.", "The cut breaks 11.4 La–Cu (3.18 to 3.40 Å), 10.3 La–Sn (3.29 to 3.44 Å), 4.6 Cu–Sn (2.68 Å) and 4.6 La–La (4.12 Å) bonds per nm², for the two new faces together.", "The slab's two sides differ, so its energy and stress are their means, and any pair of numbers is in the order of the terminations.", "The slab is bare and stoichiometric. A learned potential (PET-OMat) chose its cut and starting positions, from which r²SCAN relaxed it, with its middle held. A reconstruction may have been missed, and no other thickness was tried.", "The values leave out spin–orbit coupling."], "caution": "Some of these results are doubtful; see the notes after them.", "structure": {"cell": {"a": 4.463, "b": 4.538, "c": 19.081}, "sites": [["La", "2a", 0, 0, 0], ["La", "4j", 0.5, 0, 0.3185], ["Cu", "4i", 0, 0, 0.4371], ["Sn", "4j", 0.5, 0, 0.1379]], "relaxed_in": "r²SCAN", "starting_structure": "a calculated one from the Alexandria database", "slab": {"atoms": 42, "thickness_A": 13.2, "surface_cell": {"a": 8.93, "b": 10.06, "gamma": 77.2}}}, "values": {"mean_surface_energy_J_per_m2": 1.13, "work_function_eV": [2.81, 3.07], "mean_tensile_surface_stress_averaged_over_directions_N_per_m": 0.5, "outer_atoms_move_out_from_slab_middle_A": [{"La": -0.23}, {"La": -0.26}]}, "ground_state": {"method": "r²SCAN", "program": "dft", "energy_above_hull_meV_per_atom": 58, "magnetic_order": "ferromagnetic", "kind_of_order_is_decided_in_this_method": false}, "notes_on_the_results": {"notes": ["Relaxing forms new Cu–Cu bonds of 2.50 Å.", "It moves Cu atoms by up to 1.1 Å, so the values are of a face that has rearranged, and may no longer end as it was cut.", "Another cut of this face gives 1.11 J/m², as the mean of its two sides.", "Another cut of this face gives 1.24 J/m².", "The remaining notes are on the crystal's structure and ground state.", "DFT often gives a metal weak moments that the real one lacks, so this one's may not be real."]}, "run_times": {"this_property": ["The learned potential PET-OMat, first guess at the structure, which DFT may not use (7 atoms): 12 s on 4 vCPUs (AMD EPYC).", "The learned potential PET-OMat, screening and relaxations of candidate slabs, 3 runs (at most 96 atoms): from 46 s (1 face) to 2.4 min (14 faces) on 16 vCPUs, summing to 4.0 min.", "r²SCAN relaxation in a fixed cell (14 atoms, 72 k-points, spin-polarised, cell with vacuum, 5 steps): 8.1 min on 4 vCPUs (AMD EPYC 7R43).", "r²SCAN single point (14 atoms, 156 k-points, spin-polarised, cell with vacuum): 12 min on 4 vCPUs (AMD EPYC 7R43).", "r²SCAN single point (7 atoms, 1,092 k-points, spin-polarised): 6 s on one H100 GPU.", "r²SCAN relaxation in a fixed cell, 5 runs (spin-polarised, cell with vacuum): from 3.4 min (21 atoms, 32 k-points, 6 steps) to 40 min (42 atoms, 20 k-points, 7 steps) on 16 vCPUs, summing to 78 min.", "r²SCAN single point, 10 runs (spin-polarised): from 79 s (7 atoms, 1,080 k-points) to 26 min (42 atoms, 42 k-points, cell with vacuum) on 16 vCPUs, summing to 76 min.", "Together these used 43 vCPU-hours and 6 s of an H100.", "These runs were for 6 cuts of its faces together."]}}